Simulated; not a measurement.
{"formula": "ZrNiGe", "space_group": "F-43m", "property": "large polarons", "method": {"name": "r²SCAN, by Fröhlich's model and Feynman's solution of it, from the band masses, the Born charges and the vibrations at Γ", "program": "dft", "known_error": "In our tests on six simple semiconductors and halides, the electrons' coupling lay within 20% of the value that follows from measurements in five (listed by Devreese, arXiv:cond-mat/0004497) and was half of it in CuCl (whose measured phonon we took from memory), and holes, edges of d or f bands and compounds of Pb, Bi or Po weren't tested."}, "notes": ["Masses are in electron masses, at the polar phonons' energy from each band edge, and α is the Fröhlich coupling. The model leaves out short-range forces, which can trap a carrier whatever its α.", "The remaining notes are on the crystal's structure and ground state.", "In an intermetallic compound, boride, carbide or silicide of a transition metal, the gap in r²SCAN can be too wide as well as too narrow."], "caution": "Some of these results are doubtful; see the notes after them.", "values": {"electron_frohlich_coupling": 0.209, "electron_polaron_binding_meV": 7.2, "electron_polaron_mass_m_e": 0.73, "hole_frohlich_coupling": 0.229, "hole_polaron_binding_meV": 7.9, "hole_polaron_mass_m_e": 0.86, "mean_longitudinal_polar_phonon_meV": 34}, "structure": {"cell": {"a": 5.856}, "sites": [["Zr", "4a", 0, 0, 0], ["Ni", "4c", 0.25, 0.25, 0.25], ["Ge", "4b", 0.5, 0.5, 0.5]], "relaxed_in": "r²SCAN", "starting_structure": "a guess, made by putting other elements into another crystal's structure, and relaxing or resizing it with learned potentials"}, "ground_state": {"method": "r²SCAN", "program": "dft", "energy_above_hull_meV_per_atom": 0, "magnetic_order": "none"}, "notes_on_the_results": {"notes": ["ε∞ is 18.42 and ε₀ is 23.3, and 1/ε∞ − 1/ε₀, as a mean over directions, is 0.0115. The longitudinal polar modes that screen most lie at about 35 meV.", "Electrons, at X: the conductivity mass is 0.70, and α uses ⟨√m⟩² = 0.84. Summed over the polar modes, α is 0.21, and with a mean phonon of 34 meV the length √(ħ/2mω) is 11.5 Å. The polaron is bound by 7.2 meV, and its mass is 0.73. With the band's anisotropy, the coupling adds to the polaron's mass, to first order, as α = 0.25 would in a round band. By direction and band, the masses run from about 0.50 to 4.0 or more, so one mass stands for them only roughly.", "Holes, at Γ: the conductivity mass is 0.83, and α uses ⟨√m⟩² = 1.0, over 3 bands. Summed over the polar modes, α is 0.23, and with a mean phonon of 34 meV the length √(ħ/2mω) is 10.5 Å. The polaron is bound by 7.9 meV, and its mass is 0.86. By direction and band, the masses run from about 0.22 to 5.8 or more, so one mass stands for them only roughly.", "Each band within 0.12 eV of an edge is calculated out to 0.4 Å⁻¹ from it, and interpolated smoothly between the calculated directions. The conductivity mass is from the carriers' mean squared speed in those bands, by Boltzmann's weights. Their kT is set to two fifths of the phonons' energy, so that a parabolic band's current would be carried at that energy.", "For the coupling and the range of masses, a band is taken as a parabola in each direction, which understates α and the polaron's mass where it flattens further out. Where it doesn't reach the phonons' energy, the parabola is fitted where it comes nearest to that, and is rough. In the coupling, a split-off band counts by its Boltzmann factor at 300 K, or is left out if it's over 0.04 eV away and flat in some direction. A polaron's mass is the conductivity mass times the factor that Feynman's whole solution gives for the ellipsoid that best fits its band.", "With so narrow a calculated gap, ε∞ and a light band's mass can be far off, and the polarons' values with them."]}, "run_times": {"this_property": ["r²SCAN DFPT Γ-point phonons, permittivity and Born charges with their ground state (3 atoms, 432 k-points, further k-points of its own for the field's response): 23 s on 4 vCPUs (Intel Xeon).", "r²SCAN single point with band energies, 2 runs (3 atoms, 432 k-points): 8 s (bands at 56 k-points) and 8 s (bands at 49 k-points) on 4 vCPUs (Intel Xeon).", "Together these used 2.6 vCPU-minutes."]}}